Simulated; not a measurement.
{"formula": "La4CoSnBi", "space_group": "Cmcm", "property": "optical response and colour of a metal", "method": {"name": "r²SCAN", "program": "dft", "known_error": "In our tests on 21 metals, its reflectance near 633 nm missed the measured one by 4 percentage points in the median, but by 19 to 28 in copper, TiN and AuAl₂, and in an earlier test by 38 in VN."}, "notes": ["The spectrum is that of independent particles, without local fields or spin–orbit coupling. The free electrons' damping isn't calculated, but taken as 0.1 eV. The transitions between bands are smeared by 0.1 eV, and their lifetimes, which would smooth peaks and dips, are left out.", "A reflectance is a flat surface's at normal incidence, and the colour is that of its mirror reflection in daylight. They and ε are means over polarisations. The film is free-standing and has that mean ε, and the sunlight is AM1.5G. The sphere is far smaller than the wavelength, and a value for a range is a mean over photon energy. The dip is the lowest clear local minimum from 390 to 750 nm, and its place is only rough.", "r²SCAN misplaces the f levels of La, so the transitions from or to them are unreliable.", "The lowest plasmon is taken as the first energy at which ε₁ rises through zero with an ε₂ under 2, or under 5 if that zero is sharp. The strongest peak of energy loss can lie far higher. Over 8 eV ε₁ often grazes zero, so the plasmon can be many eV wide, and another zero could have counted. Its energy hasn't been tested against measurement.", "The remaining notes are on the crystal's structure and ground state.", "r²SCAN puts the magnetic metals Cr, Fe and Co too low in energy beside many of their compounds, so one that has been made can seem unstable, most of all where that element is among its competing phases."], "values": {"unscreened_plasma_energy_of_free_electrons_eV": 2.32, "least_unscreened_plasma_energy_over_polarisations_eV": 1.6, "polarisation_of_plasmon_and_onset": "along c", "lowest_plasmon_eV": 10.93, "interband_onset_eV": null, "reflectance_percent": {"450 nm": 41, "550 nm": 46, "633 nm": 45, "650 nm": 44}, "permittivity_at_633_nm": {"ε1": 6.4, "ε2": 16}, "dip_in_reflectance": {"wavelength_nm": 420, "reflectance_percent": 41}, "interband_ε2": {"0.5 eV": 41, "0.75 eV": 23, "1 eV": 19, "1.25 eV": 18, "1.5 eV": 19, "2 eV": 16, "3 eV": 12, "5 eV": 9.0}, "colour_CIELAB": {"L*": 73, "a*": -1, "b*": 4, "C*": 4}, "sunlight_absorbed_by_an_opaque_piece_percent": 53, "daylight_through_a_10_nm_film_percent": 29, "width_of_hyperbolic_range_eV": 0.0, "absorption_of_a_small_sphere_in_water_um2_per_um3": {"400 to 700 nm": 15, "700 to 1350 nm": 5.8}, "mean_interband_ε2_from_800_to_2500_nm": 22}, "structure": {"cell": {"a": 7.086, "b": 17.838, "c": 7.092}, "sites": [["La", "4c", 0, 0.0753, 0.25], ["La", "4c", 0, 0.4197, 0.25], ["La", "8d", 0.25, 0.25, 0], ["Co", "4c", 0, 0.2508, 0.25], ["Sn", "4c", 0, 0.8906, 0.25], ["Bi", "4c", 0, 0.6075, 0.25]], "relaxed_in": "r²SCAN", "starting_structure": "a calculated one from the Alexandria database"}, "ground_state": {"method": "r²SCAN", "program": "dft", "energy_above_hull_meV_per_atom": 14, "magnetic_order": "none"}, "notes_on_the_results": {"notes": ["The free electrons' plasma energy is 2.32 eV (2.6 along a, 1.6 along b and 2.6 along c). The plasmon is given for light polarised along c, where the crystal conducts best. That polarisation's ε₁ first rises through zero at 0.34 eV, but with an ε₂ of 42 that is too damped to count as a plasmon. The lowest zero that is sharp, or has little loss, is the plasmon at 10.93 eV.", "Up to 8 eV, the mean ε₂ of the transitions between bands has a local peak of 39 at 0.5 eV. For light polarised along c, the ε₂ of the transitions between bands is already over 1 at 0.3 eV, the lowest energy that is looked at, so no onset is given. A clear window, in which it stays under 1 just above the plasmon, is looked for only where the plasmon lies under 5 eV.", "At 633 nm, depending on the polarisation, it reflects 44% along a, 47% along b and 43% along c, a contrast of 4 points.", "The absorption of a small sphere of it in water has no strong, clear peak between 0.5 and 5 eV, but rises to 59 μm² per μm³ by 5 eV. The sphere's plasmon needs ε₁ near −3.5 and a small ε₂.", "From 0.50 eV to 0.75 eV, ε₁ is negative for one polarisation and positive for another, and that is the widest of several such stretches. But to count as hyperbolic it has to be larger in size than ε₂ in both, and no such range is 0.05 eV wide. Within that stretch it comes nearest at 0.60 eV, where ε is −9.2 + 39i along a, 21 + 21i along b and −9.1 + 38i along c."]}, "run_times": {"this_property": ["r²SCAN single point with independent-particle optics (14 atoms, 144 k-points, 36-point k-mesh for the optics, 317 bands, k·p interpolation between the k-points): 6.0 min on 4 vCPUs (AMD EPYC)."]}}